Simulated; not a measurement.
{"series": "Guests in place of Ta at 0.6 and 3.7 Å in ε-TaN(10-11)", "what_changes": "the guest", "about": "These values are gathered from the members' own records, and the series may have further members that aren't given here. A pair of members is compared in the methods that have both. The methods disagree on it if two put it in opposite orders, each by more than any stated margin, and it's otherwise too close to tell if one is within that margin. Signs are counted likewise. A percentage is null where the mean size is within the margin. Agreement between methods doesn't show that they're right.", "quantities": [{"quantity": "the formation energy at the inner site, in eV", "methods_and_checks": ["Plane-wave PAW DFT in VASP 6.6.1, with its usual datasets at 450 eV. rev-vdW-DF2 made the structures, from the proposals of the learned potential PET-MAD. RPBE, BEEF-vdW and r²SCAN+rVV10 are single points on those, with all lengths scaled to each one's own lattice. The face is an ideal one, in a small cell with no other defect, and energies are electronic unless they say otherwise. The outer site is that element's outermost, and the inner one the deepest that was calculated on the same sublattice, each with its depth under the face's outermost atoms. B, C, N, O, P, S, the halogens, Ga, As, In and Sb are counted from their hydrides less H2, H from H2, Mn from its free atom, and the rest from their solids. Our check against measurements, mostly quoted ones, had only lone atoms in pure metals, with no halogen and only two on a lattice site. It added the interstitials' zero-point energies. For the deepest H's energy against the enthalpy of solution in the bulk, in 14 cases (H), rev-vdW-DF2 was off by a mean 0.11 eV (24% of their mean size), and by 21% in the changes between them, which met our mark. The first figure is 42% in RPBE, 52% in BEEF-vdW and 23% in r²SCAN+rVV10. For the face's state against the deepest, beside the enthalpy of segregation, in 15 cases (C, S, Si and H), rev-vdW-DF2 was off by a mean 0.29 eV (23% of their mean size), and by 56% in the changes between them, which missed our mark. The first figure is 25% in RPBE, 25% in BEEF-vdW and 30% in r²SCAN+rVV10. Those on a lattice site were off by 0.70 eV (50%) and 0.75 eV (79%), against measurements that we had marked beforehand as weak."], "members": [{"member": "B", "note": "At 0.6 Å the guest lies 1.1 Å off the site, beside or over the vacancy, rather than in it. At 3.7 Å the guest lies 1.4 Å off the site, beside or over the vacancy, rather than in it.", "rev-vdW-DF2": 3.56, "RPBE": 3.35, "BEEF-vdW": 3.37, "r²SCAN+rVV10": 3.83}, {"member": "C", "note": "At 0.6 Å the guest lies 1.3 Å off the site, beside or over the vacancy, rather than in it. At 3.7 Å the guest lies 1.4 Å off the site, beside or over the vacancy, rather than in it. The state at 0.9 Å has one of the film's atoms 1.4 Å off its site, so its energy includes that rearrangement. The state at 3.7 Å isn't the lowest that was found. A structure with one of the film's atoms moved by over 1.5 Å lies 2.68 eV lower, in rev-vdW-DF2 on the structures' mesh, and such structures weren't sought for themselves.", "rev-vdW-DF2": 8.44, "RPBE": 8.3, "BEEF-vdW": 8.13, "r²SCAN+rVV10": 8.94}, {"member": "N", "note": "At 0.6 Å the guest lies 2.1 Å off the site, beside or over the vacancy, rather than in it. At 3.7 Å the guest lies 1.9 Å off the site, beside or over the vacancy, rather than in it. The state at 0.6 Å isn't the lowest that was found. A structure with the guest over 2.4 Å from the site lies 1.99 eV lower, in rev-vdW-DF2 on the structures' mesh, and such structures weren't sought for themselves. The state at 0.9 Å isn't the lowest that was found. A structure with one of the film's atoms moved by over 1.5 Å lies 1.76 eV lower, in rev-vdW-DF2 on the structures' mesh, and such structures weren't sought for themselves. The state at 3.7 Å isn't the lowest that was found. A structure with one of the film's atoms moved by over 1.5 Å lies 2.69 eV lower, in rev-vdW-DF2 on the structures' mesh, and such structures weren't sought for themselves.", "rev-vdW-DF2": 6.82, "RPBE": 6.68, "BEEF-vdW": 6.52, "r²SCAN+rVV10": 7.18}, {"member": "O", "note": "At 0.6 Å the guest lies 1.7 Å off the site, beside or over the vacancy, rather than in it. At 3.7 Å the guest lies 1.9 Å off the site, beside or over the vacancy, rather than in it. The state at 0.6 Å isn't the lowest that was found. A structure with the guest over 2.4 Å from the site lies 1.60 eV lower, in rev-vdW-DF2 on the structures' mesh, and such structures weren't sought for themselves. The state at 0.9 Å has one of the film's atoms 1.2 Å off its site, so its energy includes that rearrangement. The state at 0.9 Å isn't the lowest that was found. A structure with the guest over 2.4 Å from the site lies 2.32 eV lower, in rev-vdW-DF2 on the structures' mesh, and such structures weren't sought for themselves. The state at 3.3 Å isn't the lowest that was found. A structure with the guest over 2.4 Å from the site lies 1.58 eV lower, in rev-vdW-DF2 on the structures' mesh, and such structures weren't sought for themselves. The state at 3.7 Å isn't the lowest that was found. A structure with one of the film's atoms moved by over 1.5 Å lies 1.37 eV lower, in rev-vdW-DF2 on the structures' mesh, and such structures weren't sought for themselves.", "rev-vdW-DF2": 3.78, "RPBE": 3.62, "BEEF-vdW": 3.41, "r²SCAN+rVV10": 3.81}, {"member": "F", "note": "At 0.6 Å the guest lies 2.2 Å off the site, beside or over the vacancy, rather than in it. At 3.7 Å the guest lies 1.8 Å off the site, beside or over the vacancy, rather than in it. The state at 0.6 Å isn't the lowest that was found. A structure with the guest over 2.4 Å from the site lies 1.01 eV lower, in rev-vdW-DF2 on the structures' mesh, and such structures weren't sought for themselves. The state at 0.9 Å isn't the lowest that was found. A structure with the guest over 2.4 Å from the site lies 1.40 eV lower, in rev-vdW-DF2 on the structures' mesh, and such structures weren't sought for themselves. The state at 3.7 Å isn't the lowest that was found. A structure with one of the film's atoms moved by over 1.5 Å lies 0.52 eV lower, in rev-vdW-DF2 on the structures' mesh, and such structures weren't sought for themselves.", "rev-vdW-DF2": 3.78, "RPBE": 3.63, "BEEF-vdW": 3.4, "r²SCAN+rVV10": 3.63}, {"member": "Mg", "rev-vdW-DF2": 1.28, "RPBE": 1.15, "BEEF-vdW": 1.08, "r²SCAN+rVV10": 1.32}, {"member": "Al", "rev-vdW-DF2": 1.84, "RPBE": 1.77, "BEEF-vdW": 1.75, "r²SCAN+rVV10": 1.94}, {"member": "Si", "note": "The state at 3.7 Å isn't the lowest that was found. A structure with one of the film's atoms moved by over 1.5 Å lies 0.23 eV lower, in rev-vdW-DF2 on the structures' mesh, and such structures weren't sought for themselves.", "rev-vdW-DF2": 4.58, "RPBE": 4.41, "BEEF-vdW": 4.43, "r²SCAN+rVV10": 4.84}, {"member": "P", "note": "At 0.6 Å the guest lies 2.3 Å off the site, beside or over the vacancy, rather than in it. The state at 0.9 Å isn't the lowest that was found. A structure with one of the film's atoms moved by over 1.5 Å lies 0.61 eV lower, in rev-vdW-DF2 on the structures' mesh, and such structures weren't sought for themselves. The state at 3.7 Å isn't the lowest that was found. A structure with one of the film's atoms moved by over 1.5 Å lies 0.97 eV lower, in rev-vdW-DF2 on the structures' mesh, and such structures weren't sought for themselves.", "rev-vdW-DF2": 5.27, "RPBE": 5.44, "BEEF-vdW": 5.2, "r²SCAN+rVV10": 5.87}, {"member": "S", "note": "At 0.6 Å the guest lies 1.8 Å off the site, beside or over the vacancy, rather than in it. The state at 0.6 Å isn't the lowest that was found. A structure with the guest over 2.4 Å from the site lies 1.09 eV lower, in rev-vdW-DF2 on the structures' mesh, and such structures weren't sought for themselves. The state at 0.9 Å isn't the lowest that was found. A structure with the guest over 2.4 Å from the site lies 2.41 eV lower, in rev-vdW-DF2 on the structures' mesh, and such structures weren't sought for themselves. The state at 3.7 Å isn't the lowest that was found. A structure with one of the film's atoms moved by over 1.5 Å lies 3.47 eV lower, in rev-vdW-DF2 on the structures' mesh, and such structures weren't sought for themselves.", "rev-vdW-DF2": 7.02, "RPBE": 7.29, "BEEF-vdW": 7.02, "r²SCAN+rVV10": 7.58}, {"member": "Cl", "note": "At 3.7 Å the guest lies 1.4 Å off the site, beside or over the vacancy, rather than in it. The state at 3.7 Å isn't the lowest that was found. A structure with one of the film's atoms moved by over 1.5 Å lies 2.60 eV lower, in rev-vdW-DF2 on the structures' mesh, and such structures weren't sought for themselves.", "rev-vdW-DF2": 7.41, "RPBE": 7.5, "BEEF-vdW": 7.24, "r²SCAN+rVV10": 7.77}, {"member": "Sc", "rev-vdW-DF2": -1.25, "RPBE": -1.18, "BEEF-vdW": -1.31, "r²SCAN+rVV10": -1.27}, {"member": "Ti", "rev-vdW-DF2": -1.03, "RPBE": -0.99, "BEEF-vdW": -1.03, "r²SCAN+rVV10": -1.08}, {"member": "Ni", "note": "The state at 0.9 Å has one of the film's atoms 1.2 Å off its site, so its energy includes that rearrangement.", "rev-vdW-DF2": 4.23, "RPBE": 3.86, "BEEF-vdW": 3.93, "r²SCAN+rVV10": 4.45}, {"member": "Cu", "rev-vdW-DF2": 4.5, "RPBE": 4.12, "BEEF-vdW": 4.17, "r²SCAN+rVV10": 4.63}, {"member": "Zn", "rev-vdW-DF2": 3.97, "RPBE": 3.67, "BEEF-vdW": 3.71, "r²SCAN+rVV10": 3.96}, {"member": "Ga", "note": "At 0.6 Å the guest lies 1.1 Å off the site, beside or over the vacancy, rather than in it. The state at 0.9 Å isn't the lowest that was found. A structure with one of the film's atoms moved by over 1.5 Å lies 0.39 eV lower, in rev-vdW-DF2 on the structures' mesh, and such structures weren't sought for themselves.", "rev-vdW-DF2": 2.89, "RPBE": 3.01, "BEEF-vdW": 2.86, "r²SCAN+rVV10": 2.88}, {"member": "Ge", "note": "At 0.6 Å the guest lies 1.0 Å off the site, beside or over the vacancy, rather than in it. The state at 3.7 Å isn't the lowest that was found. A structure with one of the film's atoms moved by over 1.5 Å lies 0.56 eV lower, in rev-vdW-DF2 on the structures' mesh, and such structures weren't sought for themselves.", "rev-vdW-DF2": 5.48, "RPBE": 5.15, "BEEF-vdW": 5.22, "r²SCAN+rVV10": 5.98}, {"member": "As", "note": "At 0.6 Å the guest lies 1.1 Å off the site, beside or over the vacancy, rather than in it. The state at 0.6 Å isn't the lowest that was found. A structure with the guest over 2.4 Å from the site lies 0.28 eV lower, in rev-vdW-DF2 on the structures' mesh, and such structures weren't sought for themselves. The state at 0.9 Å isn't the lowest that was found. A structure with one of the film's atoms moved by over 1.5 Å lies 0.47 eV lower, in rev-vdW-DF2 on the structures' mesh, and such structures weren't sought for themselves. The state at 3.7 Å isn't the lowest that was found. A structure with one of the film's atoms moved by over 1.5 Å lies 0.68 eV lower, in rev-vdW-DF2 on the structures' mesh, and such structures weren't sought for themselves.", "rev-vdW-DF2": 4.96, "RPBE": 5.18, "BEEF-vdW": 4.88, "r²SCAN+rVV10": 5.7}, {"member": "Br", "note": "At 3.7 Å the guest lies 1.2 Å off the site, beside or over the vacancy, rather than in it. The state at 3.7 Å isn't the lowest that was found. A structure with one of the film's atoms moved by over 1.5 Å lies 3.47 eV lower, in rev-vdW-DF2 on the structures' mesh, and such structures weren't sought for themselves.", "rev-vdW-DF2": 9.05, "RPBE": 9.17, "BEEF-vdW": 8.92, "r²SCAN+rVV10": 9.57}, {"member": "Zr", "rev-vdW-DF2": -1.09, "RPBE": -1.08, "BEEF-vdW": -1.12, "r²SCAN+rVV10": -1.16}, {"member": "Mo", "rev-vdW-DF2": 2.0, "RPBE": 1.99, "BEEF-vdW": 2.01, "r²SCAN+rVV10": 2.14}, {"member": "Ru", "rev-vdW-DF2": 4.32, "RPBE": 4.03, "BEEF-vdW": 4.05, "r²SCAN+rVV10": 4.47}, {"member": "Rh", "note": "The state at 0.9 Å has one of the film's atoms 1.3 Å off its site, so its energy includes that rearrangement. The state at 3.7 Å isn't the lowest that was found. A structure with one of the film's atoms moved by over 1.5 Å lies 0.99 eV lower, in rev-vdW-DF2 on the structures' mesh, and such structures weren't sought for themselves.", "rev-vdW-DF2": 4.43, "RPBE": 4.12, "BEEF-vdW": 4.18, "r²SCAN+rVV10": 4.53}, {"member": "Pd", "note": "The state at 0.9 Å has one of the film's atoms 1.3 Å off its site, so its energy includes that rearrangement. The state at 3.7 Å isn't the lowest that was found. A structure with one of the film's atoms moved by over 1.5 Å lies 1.73 eV lower, in rev-vdW-DF2 on the structures' mesh, and such structures weren't sought for themselves.", "rev-vdW-DF2": 5.24, "RPBE": 4.88, "BEEF-vdW": 4.97, "r²SCAN+rVV10": 5.45}, {"member": "In", "note": "At 0.6 Å the guest lies 1.1 Å off the site, beside or over the vacancy, rather than in it. The state at 0.9 Å has one of the film's atoms 1.4 Å off its site, so its energy includes that rearrangement. The state at 3.7 Å isn't the lowest that was found. A structure with one of the film's atoms moved by over 1.5 Å lies 0.60 eV lower, in rev-vdW-DF2 on the structures' mesh, and such structures weren't sought for themselves.", "rev-vdW-DF2": 3.13, "RPBE": 3.32, "BEEF-vdW": 3.01, "r²SCAN+rVV10": 3.08}, {"member": "Hf", "rev-vdW-DF2": -1.25, "RPBE": -1.21, "BEEF-vdW": -1.26, "r²SCAN+rVV10": -1.36}, {"member": "W", "rev-vdW-DF2": 2.19, "RPBE": 2.19, "BEEF-vdW": 2.21, "r²SCAN+rVV10": 2.39}], "agreement": {"margin": 0.05, "all methods": {"on_each_member's_sign": {"agree": 28, "disagree": 0}, "on_each_pair's_order": {"agree": 365, "disagree": 3, "too_close_to_tell": 10}}, "RPBE against rev-vdW-DF2": {"on_each_member's_sign": {"agree": 28, "disagree": 0}, "on_each_pair's_order": {"agree": 368, "disagree": 2, "too_close_to_tell": 8}, "mean_difference": -0.0779, "mean_absolute_difference_as_percent_of_the_mean_size": 4.2, "mean_absolute_difference_in_changes_between_members_as_percent_of_their_mean_size": 7.3}, "BEEF-vdW against rev-vdW-DF2": {"on_each_member's_sign": {"agree": 28, "disagree": 0}, "on_each_pair's_order": {"agree": 371, "disagree": 0, "too_close_to_tell": 7}, "mean_difference": -0.164, "mean_absolute_difference_as_percent_of_the_mean_size": 4.1, "mean_absolute_difference_in_changes_between_members_as_percent_of_their_mean_size": 4.7}, "r²SCAN+rVV10 against rev-vdW-DF2": {"on_each_member's_sign": {"agree": 28, "disagree": 0}, "on_each_pair's_order": {"agree": 371, "disagree": 2, "too_close_to_tell": 5}, "mean_difference": 0.197, "mean_absolute_difference_as_percent_of_the_mean_size": 5.6, "mean_absolute_difference_in_changes_between_members_as_percent_of_their_mean_size": 8.8}}}, {"quantity": "the energy at the outer site over that at the inner, in eV", "methods_and_checks": ["Plane-wave PAW DFT in VASP 6.6.1, with its usual datasets at 450 eV. rev-vdW-DF2 made the structures, from the proposals of the learned potential PET-MAD. RPBE, BEEF-vdW and r²SCAN+rVV10 are single points on those, with all lengths scaled to each one's own lattice. The face is an ideal one, in a small cell with no other defect, and energies are electronic unless they say otherwise. The outer site is that element's outermost, and the inner one the deepest that was calculated on the same sublattice, each with its depth under the face's outermost atoms. B, C, N, O, P, S, the halogens, Ga, As, In and Sb are counted from their hydrides less H2, H from H2, Mn from its free atom, and the rest from their solids. Our check against measurements, mostly quoted ones, had only lone atoms in pure metals, with no halogen and only two on a lattice site. It added the interstitials' zero-point energies. For the deepest H's energy against the enthalpy of solution in the bulk, in 14 cases (H), rev-vdW-DF2 was off by a mean 0.11 eV (24% of their mean size), and by 21% in the changes between them, which met our mark. The first figure is 42% in RPBE, 52% in BEEF-vdW and 23% in r²SCAN+rVV10. For the face's state against the deepest, beside the enthalpy of segregation, in 15 cases (C, S, Si and H), rev-vdW-DF2 was off by a mean 0.29 eV (23% of their mean size), and by 56% in the changes between them, which missed our mark. The first figure is 25% in RPBE, 25% in BEEF-vdW and 30% in r²SCAN+rVV10. Those on a lattice site were off by 0.70 eV (50%) and 0.75 eV (79%), against measurements that we had marked beforehand as weak."], "members": [{"member": "B", "note": "At 0.6 Å the guest lies 1.1 Å off the site, beside or over the vacancy, rather than in it. At 3.7 Å the guest lies 1.4 Å off the site, beside or over the vacancy, rather than in it.", "rev-vdW-DF2": -2.99, "RPBE": -2.78, "BEEF-vdW": -2.87, "r²SCAN+rVV10": -3.11}, {"member": "C", "note": "At 0.6 Å the guest lies 1.3 Å off the site, beside or over the vacancy, rather than in it. At 3.7 Å the guest lies 1.4 Å off the site, beside or over the vacancy, rather than in it. The state at 0.9 Å has one of the film's atoms 1.4 Å off its site, so its energy includes that rearrangement. The state at 3.7 Å isn't the lowest that was found. A structure with one of the film's atoms moved by over 1.5 Å lies 2.68 eV lower, in rev-vdW-DF2 on the structures' mesh, and such structures weren't sought for themselves.", "rev-vdW-DF2": -4.72, "RPBE": -4.53, "BEEF-vdW": -4.67, "r²SCAN+rVV10": -4.87}, {"member": "N", "note": "At 0.6 Å the guest lies 2.1 Å off the site, beside or over the vacancy, rather than in it. At 3.7 Å the guest lies 1.9 Å off the site, beside or over the vacancy, rather than in it. The state at 0.6 Å isn't the lowest that was found. A structure with the guest over 2.4 Å from the site lies 1.99 eV lower, in rev-vdW-DF2 on the structures' mesh, and such structures weren't sought for themselves. The state at 0.9 Å isn't the lowest that was found. A structure with one of the film's atoms moved by over 1.5 Å lies 1.76 eV lower, in rev-vdW-DF2 on the structures' mesh, and such structures weren't sought for themselves. The state at 3.7 Å isn't the lowest that was found. A structure with one of the film's atoms moved by over 1.5 Å lies 2.69 eV lower, in rev-vdW-DF2 on the structures' mesh, and such structures weren't sought for themselves.", "rev-vdW-DF2": -3.83, "RPBE": -3.88, "BEEF-vdW": -3.91, "r²SCAN+rVV10": -3.91}, {"member": "O", "note": "At 0.6 Å the guest lies 1.7 Å off the site, beside or over the vacancy, rather than in it. At 3.7 Å the guest lies 1.9 Å off the site, beside or over the vacancy, rather than in it. The state at 0.6 Å isn't the lowest that was found. A structure with the guest over 2.4 Å from the site lies 1.60 eV lower, in rev-vdW-DF2 on the structures' mesh, and such structures weren't sought for themselves. The state at 0.9 Å has one of the film's atoms 1.2 Å off its site, so its energy includes that rearrangement. The state at 0.9 Å isn't the lowest that was found. A structure with the guest over 2.4 Å from the site lies 2.32 eV lower, in rev-vdW-DF2 on the structures' mesh, and such structures weren't sought for themselves. The state at 3.3 Å isn't the lowest that was found. A structure with the guest over 2.4 Å from the site lies 1.58 eV lower, in rev-vdW-DF2 on the structures' mesh, and such structures weren't sought for themselves. The state at 3.7 Å isn't the lowest that was found. A structure with one of the film's atoms moved by over 1.5 Å lies 1.37 eV lower, in rev-vdW-DF2 on the structures' mesh, and such structures weren't sought for themselves.", "rev-vdW-DF2": -2.57, "RPBE": -2.38, "BEEF-vdW": -2.48, "r²SCAN+rVV10": -2.64}, {"member": "F", "note": "At 0.6 Å the guest lies 2.2 Å off the site, beside or over the vacancy, rather than in it. At 3.7 Å the guest lies 1.8 Å off the site, beside or over the vacancy, rather than in it. The state at 0.6 Å isn't the lowest that was found. A structure with the guest over 2.4 Å from the site lies 1.01 eV lower, in rev-vdW-DF2 on the structures' mesh, and such structures weren't sought for themselves. The state at 0.9 Å isn't the lowest that was found. A structure with the guest over 2.4 Å from the site lies 1.40 eV lower, in rev-vdW-DF2 on the structures' mesh, and such structures weren't sought for themselves. The state at 3.7 Å isn't the lowest that was found. A structure with one of the film's atoms moved by over 1.5 Å lies 0.52 eV lower, in rev-vdW-DF2 on the structures' mesh, and such structures weren't sought for themselves.", "rev-vdW-DF2": -3.43, "RPBE": -3.52, "BEEF-vdW": -3.51, "r²SCAN+rVV10": -3.37}, {"member": "Mg", "rev-vdW-DF2": -1.45, "RPBE": -1.23, "BEEF-vdW": -1.34, "r²SCAN+rVV10": -1.45}, {"member": "Al", "rev-vdW-DF2": -1.56, "RPBE": -1.4, "BEEF-vdW": -1.5, "r²SCAN+rVV10": -1.61}, {"member": "Si", "note": "The state at 3.7 Å isn't the lowest that was found. A structure with one of the film's atoms moved by over 1.5 Å lies 0.23 eV lower, in rev-vdW-DF2 on the structures' mesh, and such structures weren't sought for themselves.", "rev-vdW-DF2": -3.24, "RPBE": -3.18, "BEEF-vdW": -3.24, "r²SCAN+rVV10": -3.36}, {"member": "P", "note": "At 0.6 Å the guest lies 2.3 Å off the site, beside or over the vacancy, rather than in it. The state at 0.9 Å isn't the lowest that was found. A structure with one of the film's atoms moved by over 1.5 Å lies 0.61 eV lower, in rev-vdW-DF2 on the structures' mesh, and such structures weren't sought for themselves. The state at 3.7 Å isn't the lowest that was found. A structure with one of the film's atoms moved by over 1.5 Å lies 0.97 eV lower, in rev-vdW-DF2 on the structures' mesh, and such structures weren't sought for themselves.", "rev-vdW-DF2": -4.35, "RPBE": -4.49, "BEEF-vdW": -4.51, "r²SCAN+rVV10": -4.75}, {"member": "S", "note": "At 0.6 Å the guest lies 1.8 Å off the site, beside or over the vacancy, rather than in it. The state at 0.6 Å isn't the lowest that was found. A structure with the guest over 2.4 Å from the site lies 1.09 eV lower, in rev-vdW-DF2 on the structures' mesh, and such structures weren't sought for themselves. The state at 0.9 Å isn't the lowest that was found. A structure with the guest over 2.4 Å from the site lies 2.41 eV lower, in rev-vdW-DF2 on the structures' mesh, and such structures weren't sought for themselves. The state at 3.7 Å isn't the lowest that was found. A structure with one of the film's atoms moved by over 1.5 Å lies 3.47 eV lower, in rev-vdW-DF2 on the structures' mesh, and such structures weren't sought for themselves.", "rev-vdW-DF2": -6.09, "RPBE": -6.22, "BEEF-vdW": -6.27, "r²SCAN+rVV10": -6.5}, {"member": "Sc", "rev-vdW-DF2": -0.69, "RPBE": -0.62, "BEEF-vdW": -0.66, "r²SCAN+rVV10": -0.71}, {"member": "Ti", "rev-vdW-DF2": -0.28, "RPBE": -0.25, "BEEF-vdW": -0.28, "r²SCAN+rVV10": -0.24}, {"member": "Ni", "note": "The state at 0.9 Å has one of the film's atoms 1.2 Å off its site, so its energy includes that rearrangement.", "rev-vdW-DF2": -2.97, "RPBE": -2.8, "BEEF-vdW": -2.88, "r²SCAN+rVV10": -3.09}, {"member": "Cu", "rev-vdW-DF2": -2.75, "RPBE": -2.59, "BEEF-vdW": -2.67, "r²SCAN+rVV10": -2.81}, {"member": "Zn", "rev-vdW-DF2": -2.24, "RPBE": -2.09, "BEEF-vdW": -2.19, "r²SCAN+rVV10": -2.2}, {"member": "Ga", "note": "At 0.6 Å the guest lies 1.1 Å off the site, beside or over the vacancy, rather than in it. The state at 0.9 Å isn't the lowest that was found. A structure with one of the film's atoms moved by over 1.5 Å lies 0.39 eV lower, in rev-vdW-DF2 on the structures' mesh, and such structures weren't sought for themselves.", "rev-vdW-DF2": -3.12, "RPBE": -3.1, "BEEF-vdW": -3.31, "r²SCAN+rVV10": -3.01}, {"member": "Ge", "note": "At 0.6 Å the guest lies 1.0 Å off the site, beside or over the vacancy, rather than in it. The state at 3.7 Å isn't the lowest that was found. A structure with one of the film's atoms moved by over 1.5 Å lies 0.56 eV lower, in rev-vdW-DF2 on the structures' mesh, and such structures weren't sought for themselves.", "rev-vdW-DF2": -3.99, "RPBE": -3.82, "BEEF-vdW": -4.03, "r²SCAN+rVV10": -4.28}, {"member": "As", "note": "At 0.6 Å the guest lies 1.1 Å off the site, beside or over the vacancy, rather than in it. The state at 0.6 Å isn't the lowest that was found. A structure with the guest over 2.4 Å from the site lies 0.28 eV lower, in rev-vdW-DF2 on the structures' mesh, and such structures weren't sought for themselves. The state at 0.9 Å isn't the lowest that was found. A structure with one of the film's atoms moved by over 1.5 Å lies 0.47 eV lower, in rev-vdW-DF2 on the structures' mesh, and such structures weren't sought for themselves. The state at 3.7 Å isn't the lowest that was found. A structure with one of the film's atoms moved by over 1.5 Å lies 0.68 eV lower, in rev-vdW-DF2 on the structures' mesh, and such structures weren't sought for themselves.", "rev-vdW-DF2": -4.15, "RPBE": -4.12, "BEEF-vdW": -4.26, "r²SCAN+rVV10": -4.62}, {"member": "Zr", "rev-vdW-DF2": -0.4, "RPBE": -0.34, "BEEF-vdW": -0.37, "r²SCAN+rVV10": -0.43}, {"member": "Mo", "rev-vdW-DF2": -0.96, "RPBE": -0.98, "BEEF-vdW": -1.0, "r²SCAN+rVV10": -0.97}, {"member": "Ru", "rev-vdW-DF2": -2.23, "RPBE": -2.12, "BEEF-vdW": -2.17, "r²SCAN+rVV10": -2.31}, {"member": "Rh", "note": "The state at 0.9 Å has one of the film's atoms 1.3 Å off its site, so its energy includes that rearrangement. The state at 3.7 Å isn't the lowest that was found. A structure with one of the film's atoms moved by over 1.5 Å lies 0.99 eV lower, in rev-vdW-DF2 on the structures' mesh, and such structures weren't sought for themselves.", "rev-vdW-DF2": -2.76, "RPBE": -2.74, "BEEF-vdW": -2.8, "r²SCAN+rVV10": -2.82}, {"member": "Pd", "note": "The state at 0.9 Å has one of the film's atoms 1.3 Å off its site, so its energy includes that rearrangement. The state at 3.7 Å isn't the lowest that was found. A structure with one of the film's atoms moved by over 1.5 Å lies 1.73 eV lower, in rev-vdW-DF2 on the structures' mesh, and such structures weren't sought for themselves.", "rev-vdW-DF2": -3.6, "RPBE": -3.51, "BEEF-vdW": -3.58, "r²SCAN+rVV10": -3.75}, {"member": "In", "note": "At 0.6 Å the guest lies 1.1 Å off the site, beside or over the vacancy, rather than in it. The state at 0.9 Å has one of the film's atoms 1.4 Å off its site, so its energy includes that rearrangement. The state at 3.7 Å isn't the lowest that was found. A structure with one of the film's atoms moved by over 1.5 Å lies 0.60 eV lower, in rev-vdW-DF2 on the structures' mesh, and such structures weren't sought for themselves.", "rev-vdW-DF2": -4.0, "RPBE": -3.93, "BEEF-vdW": -4.09, "r²SCAN+rVV10": -3.81}, {"member": "Hf", "rev-vdW-DF2": -0.14, "RPBE": -0.11, "BEEF-vdW": -0.11, "r²SCAN+rVV10": -0.12}, {"member": "W", "rev-vdW-DF2": -0.66, "RPBE": -0.67, "BEEF-vdW": -0.68, "r²SCAN+rVV10": -0.66}], "agreement": {"margin": 0.05, "all methods": {"on_each_member's_sign": {"agree": 26, "disagree": 0}, "on_each_pair's_order": {"agree": 311, "disagree": 6, "too_close_to_tell": 8}}, "RPBE against rev-vdW-DF2": {"on_each_member's_sign": {"agree": 26, "disagree": 0}, "on_each_pair's_order": {"agree": 315, "disagree": 1, "too_close_to_tell": 9}, "mean_difference": 0.0681, "mean_absolute_difference_as_percent_of_the_mean_size": 3.8, "mean_absolute_difference_in_changes_between_members_as_percent_of_their_mean_size": 6.7}, "BEEF-vdW against rev-vdW-DF2": {"on_each_member's_sign": {"agree": 26, "disagree": 0}, "on_each_pair's_order": {"agree": 319, "disagree": 1, "too_close_to_tell": 5}, "mean_difference": -0.00808, "mean_absolute_difference_as_percent_of_the_mean_size": 2.7, "mean_absolute_difference_in_changes_between_members_as_percent_of_their_mean_size": 5.7}, "r²SCAN+rVV10 against rev-vdW-DF2": {"on_each_member's_sign": {"agree": 26, "disagree": 0}, "on_each_pair's_order": {"agree": 316, "disagree": 3, "too_close_to_tell": 6}, "mean_difference": -0.0858, "mean_absolute_difference_as_percent_of_the_mean_size": 4.6, "mean_absolute_difference_in_changes_between_members_as_percent_of_their_mean_size": 9.5}}}]}